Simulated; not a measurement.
{"formula": "Pd2CuSb", "space_group": "Fm-3m", "property": "plasma frequency and Fermi velocity", "method": {"name": "r²SCAN", "program": "The DFT code and BoltzTraP2 26.3.1", "known_error": "In our tests on 28 metals, its plasma frequencies missed the measured ones by 13% in the median and were mostly too high, most of all in the magnets Fe and FeSn, at 1.7 and 2.6 times the measured."}, "notes": ["BoltzTraP2 interpolated the bands from 120 irreducible k-points. The sums over the Fermi surface are at 300 K, without spin–orbit coupling. The plasma frequency is Drude's, unscreened. All electrons are taken to have one mean free path λ, which isn't calculated. Correlations that make electrons heavier are left out."], "values": {"plasma_frequency_eV": 6.73, "rms_fermi_velocity_1e5_m_per_s": 7.01, "resistivity_times_mean_free_path_1e-16_ohm_m2": 8.7}, "structure": {"cell": {"a": 6.311}, "sites": [["Pd", "8c", 0.25, 0.25, 0.25], ["Cu", "4a", 0, 0, 0], ["Sb", "4b", 0.5, 0.5, 0.5]], "relaxed_in": "r²SCAN", "starting_structure": "a calculated one from the Alexandria database"}, "ground_state": {"method": "r²SCAN", "program": "dft", "energy_above_hull_meV_per_atom": 53, "magnetic_order": "none"}, "notes_on_the_results": {"notes": ["On their own k-mesh, these sums have 0.55 states per eV and atom at the Fermi level."]}, "run_times": {"this_property": ["r²SCAN single point with band energies, 3 runs (4 atoms, 9×9×9 k-mesh): from 7 s (bands at 56 k-points) to 9 s (bands at 320 k-points) on 4 vCPUs (AMD EPYC), summing to 24 s.", "BoltzTraP2, band interpolation and Boltzmann transport, 2 runs (4 atoms, 3 bands): 7 s (56 irreducible k-points) and 8 s (120 irreducible k-points) on 4 vCPUs (AMD EPYC).", "Together these used 2.6 vCPU-minutes."]}}